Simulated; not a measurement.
{"title": "Ge in place of Ga, by its depth in GaN(11-20)", "sort": "surface segregation", "process": "epitaxy on GaN from the vapour, or its doping, pretreatment or contamination", "equation": "Ge (deep) + Ga (shallow) → Ge (shallow) + Ga (deep)", "surface": "GaN(11-20): the unreconstructed a-plane. It is clean.", "series": [{"series": "surface segregation, as the dopant changes (its sublattice: cation sites; crystal: GaN; face: (11-20); cover: none)", "what_changes": "the dopant", "here": "Ge"}, {"series": "surface segregation, as the face changes (dopant: Ge; its sublattice: cation sites; crystal: GaN; cover: none)", "what_changes": "the face", "here": "(11-20)"}, {"series": "surface segregation, as the crystal changes (dopant: Ge; its sublattice: cation sites; face: (11-20); cover: none)", "what_changes": "the crystal", "here": "GaN"}], "method": {"slab": "The slab has 8 atomic layers, and was built at the bulk's r²SCAN+rVV10 lattice constants. Its lowest layer is held, as is the underside's ending of H. The top's reconstruction and cover were chosen, and weren't tested against others. The dopant was relaxed from the lattice's sites, and from those with four neighbours in the lattice also with one bond stretched. No other form, such as an interstitial, was searched for. For this record DFT relaxed all but the 32 held atoms of the slab's 144 (Ga₆₃GeN₆₄H₁₆), in a periodic cell of 11.01 by 10.35 Å at 90° (1.14 nm²) that is 25 Å high.", "dft": "Plane-wave PAW DFT in our DFT code, with a cutoff of 510 eV (around which the plane waves fade out), a 2×2 mesh of k-points shifted from Γ by 0.5 and 0.5 of a step, Gaussian smearing of 0.02 eV and a dipole correction. Structures were converged on r²SCAN+rVV10's own forces, to 0.03 eV/Å unless a doubt says otherwise, by our optimiser, in which a learned potential only chooses the next point. Each energy is then a single point with a search for lower electronic states, magnetic ones included. The values in HSE06-D3(BJ), rev-vdW-DF2, RPBE and ωB97M-V are such single points on r²SCAN+rVV10's structures, and not those methods' own minima or saddles. RPBE has no dispersion term, so can put a state that dispersion binds, as it does a large adsorbed molecule, far too high.", "search": "Each slab was relaxed by DFT from the built lattice, with no search for rebuilt forms, so a lower form may exist.", "warnings": "The optimiser's points go through the program's interface for dynamics, which can warn of a trajectory's energy whenever the search jumps to an unrelated structure. A real change of electronic state at a given structure shows against its single point, and is then listed as a doubt."}, "known_errors": ["This sort of step missed our check against measurements. Against 6 measured segregation enthalpies on Si(001) and Ge(001), r²SCAN+rVV10 was off by 0.29 eV on average (53% of their mean size), and too low in 4. On the same structures the error was 0.30 eV (53%) in HSE06-D3(BJ), 0.26 eV (47%) in rev-vdW-DF2, 0.28 eV (51%) in RPBE. Of 9 differences over 0.3 eV between those cases, r²SCAN+rVV10 had the right sign in 8, and was off by 0.39 eV (72%) on average. The references are all one laboratory's, from growth that may not have reached equilibrium, and no compound was checked.", "On our structures, mostly of non-metals, VASP's single points repeated 133 of r²SCAN+rVV10's barriers to 0.008 eV on average (1% of their mean size), and 159 reaction energies to 0.012 eV (1%). A finer k-mesh moved such values by under 0.01 eV on average (under 1%), and by 0.17 eV at most.", "Segregation energies can depend more on the k-mesh than that average, where the dopant gives a carrier. A dopant can also give its carrier to the surface's own states, and its energy then needn't have levelled off by the deep reference's layer.", "Energies are electronic ones, extrapolated to no smearing, with no zero-point, thermal or entropy terms and no spin–orbit coupling. They hold for this slab and coverage, and the slab's size wasn't varied for this case."], "doubts": ["Some of these results are doubtful; see the notes after them."], "values": [{"quantity": "segregation energy to the top atomic layer", "definition": "The neutral slab's energy with the Ge atom there, less that with it in the fifth atomic layer, so it's negative where the shallower site is favoured. There is one Ge atom to 114 Å² of the face, so neither state is the dilute bulk's. A state whose carrier was spread out was also relaxed from the structure and moments of one in which it's trapped.", "eV": {"r²SCAN+rVV10": -1.4, "HSE06-D3(BJ)": -1.46, "rev-vdW-DF2": -1.21, "RPBE": -1.17}, "agreement": "The slab's 3 methods with dispersion agree on the sign, and span 0.25 eV, or 18% of r²SCAN+rVV10's value. RPBE, without dispersion, has the same sign as r²SCAN+rVV10."}, {"quantity": "segregation energy to the second atomic layer", "definition": "As for the value before, at this site.", "eV": {"r²SCAN+rVV10": -0.62, "HSE06-D3(BJ)": -0.68, "rev-vdW-DF2": -0.51, "RPBE": -0.51}, "agreement": "The slab's 3 methods with dispersion agree on the sign, and span 0.17 eV, or 27% of r²SCAN+rVV10's value. RPBE, without dispersion, has the same sign as r²SCAN+rVV10."}, {"quantity": "segregation energy to the third atomic layer", "definition": "As for the value before, at this site.", "eV": {"r²SCAN+rVV10": -0.39, "HSE06-D3(BJ)": -0.44, "rev-vdW-DF2": -0.32, "RPBE": -0.34}, "agreement": "The slab's 3 methods with dispersion agree on the sign, and span 0.12 eV, or 31% of r²SCAN+rVV10's value. RPBE, without dispersion, has the same sign as r²SCAN+rVV10."}, {"quantity": "segregation energy to the fourth atomic layer", "definition": "As for the value before, at this site.", "eV": {"r²SCAN+rVV10": -0.16, "HSE06-D3(BJ)": -0.17, "rev-vdW-DF2": -0.13, "RPBE": -0.13}, "agreement": "The slab's 3 methods with dispersion agree on the sign, and span 0.04 eV, or 25% of r²SCAN+rVV10's value. RPBE, without dispersion, has the same sign as r²SCAN+rVV10."}], "states": {"about": "All of these are r²SCAN+rVV10's, unless a key names another method. An atom's number is its place in the cell, and a bonded neighbour is any atom within about 1.3 times the sum of the covalent radii, which at a saddle can be a mere contact. Atoms' moments are Hirshfeld's. A slab's gap and edges are those of the whole thin slab at its k-points, surface states and underside included, so they aren't the material's own. Those points omit Γ, so they can overstate even the slab's gap, and serve only to compare states. The dipole is the whole cell's, and is positive where its positive end is on top.", "each": [{"state": "Ge in the top atomic layer", "formula": "Ga₆₃GeN₆₄H₁₆", "forms_relaxed_by_dft": 1, "bonded_neighbours_Å": {"Ge10": "N12 1.84, N7 1.87, N24 1.97"}, "bader_charges_e": {"Ge10": 1.51}, "moments_muB": {"cell": 1.0, "Ge10": 0.53}, "gap_eV": {"r²SCAN+rVV10": 1.43, "HSE06-D3(BJ)": 2.05}, "band_edges_from_the_vacuum_eV": {"r²SCAN+rVV10": {"highest_filled": -5.11, "lowest_empty": -3.68}, "HSE06-D3(BJ)": {"highest_filled": -5.37, "lowest_empty": -3.31}}, "dipole_e_Å": 0.01, "positions_Å": "N7 4.65 4.56 18.36; Ge10 6.40 5.22 18.48; N12 6.38 7.05 18.34; N24 7.32 4.57 16.86"}, {"state": "Ge in the second atomic layer", "formula": "Ga₆₃GeN₆₄H₁₆", "forms_relaxed_by_dft": 2, "bonded_neighbours_Å": {"Ge22": "N4 1.81, N24 1.89, N20 1.89, N36 1.91"}, "bader_charges_e": {"Ge22": 2.06}, "moments_muB": {"cell": 1.0, "Ga5": 0.57}, "gap_eV": {"r²SCAN+rVV10": 0.83, "HSE06-D3(BJ)": 1.27}, "band_edges_from_the_vacuum_eV": {"r²SCAN+rVV10": {"highest_filled": -4.23, "lowest_empty": -3.4}, "HSE06-D3(BJ)": {"highest_filled": -4.28, "lowest_empty": -3.01}}, "dipole_e_Å": -0.13, "positions_Å": "N4 6.44 1.98 18.33; N20 9.09 1.99 16.81; Ge22 7.31 2.60 16.86; N24 7.34 4.49 16.81; N36 6.45 1.99 15.26"}, {"state": "Ge in the third atomic layer", "formula": "Ga₆₃GeN₆₄H₁₆", "forms_relaxed_by_dft": 2, "bonded_neighbours_Å": {"Ge42": "N24 1.85, N39 1.88, N44 1.89, N56 1.91"}, "bader_charges_e": {"Ge42": 2.06}, "moments_muB": {"cell": 1.0, "Ga10": 0.55}, "gap_eV": {"r²SCAN+rVV10": 0.82, "HSE06-D3(BJ)": 1.26}, "band_edges_from_the_vacuum_eV": {"r²SCAN+rVV10": {"highest_filled": -4.31, "lowest_empty": -3.48}, "HSE06-D3(BJ)": {"highest_filled": -4.35, "lowest_empty": -3.09}}, "dipole_e_Å": -0.26, "positions_Å": "N24 7.31 4.56 16.75; N39 4.64 4.58 15.23; Ge42 6.42 5.19 15.25; N44 6.43 7.08 15.22; N56 7.30 4.58 13.68"}, {"state": "Ge in the fourth atomic layer", "formula": "Ga₆₃GeN₆₄H₁₆", "forms_relaxed_by_dft": 3, "bonded_neighbours_Å": {"Ge54": "N36 1.86, N56 1.88, N52 1.88, N68 1.89"}, "bader_charges_e": {"Ge54": 2.06}, "moments_muB": {"cell": 1.0, "Ga10": 0.5}, "gap_eV": {"r²SCAN+rVV10": 0.51, "HSE06-D3(BJ)": 0.86}, "band_edges_from_the_vacuum_eV": {"r²SCAN+rVV10": {"highest_filled": -4.07, "lowest_empty": -3.55}, "HSE06-D3(BJ)": {"highest_filled": -4.05, "lowest_empty": -3.19}}, "dipole_e_Å": -0.41, "positions_Å": "N36 6.46 1.98 15.17; N52 9.11 1.99 13.63; Ge54 7.33 2.61 13.66; N56 7.33 4.49 13.63; N68 6.46 1.99 12.10"}, {"state": "Ge in the fifth atomic layer", "formula": "Ga₆₃GeN₆₄H₁₆", "forms_relaxed_by_dft": 3, "bonded_neighbours_Å": {"Ge74": "N56 1.86, N71 1.88, N76 1.89, N88 1.89"}, "bader_charges_e": {"Ge74": 2.06}, "moments_muB": {"cell": 1.0, "Ga10": 0.48}, "gap_eV": {"r²SCAN+rVV10": 0.44, "HSE06-D3(BJ)": 0.74}, "band_edges_from_the_vacuum_eV": {"r²SCAN+rVV10": {"highest_filled": -4.05, "lowest_empty": -3.61}, "HSE06-D3(BJ)": {"highest_filled": -4.0, "lowest_empty": -3.26}}, "dipole_e_Å": -0.54, "positions_Å": "N56 7.31 4.57 13.57; N71 4.65 4.58 12.05; Ge74 6.42 5.19 12.06; N76 6.42 7.08 12.05; N88 7.30 4.58 10.50"}]}, "notes_on_the_results": {"doubts": ["In the deep reference an unpaired carrier is trapped on Ga10, 6.5 Å from the dopant. So that is no neutral dopant in the bulk, and each value depends on the reference's depth, through the two charges' attraction."]}, "run_times": ["r²SCAN+rVV10 relaxation in our DFT code, with the learned potential PET-MAD choosing the steps, 11 runs (144 atoms): 280 to 1,755 s each on 16 vCPUs (AMD EPYC, Intel Xeon).", "r²SCAN+rVV10 single point in our DFT code, with a search for lower electronic states, 11 runs (144 atoms): 211 to 763 s each on 16 vCPUs (AMD EPYC, Intel Xeon, Intel Xeon 6975P-C).", "rev-vdW-DF2 single point in our DFT code, with a search for lower electronic states, 5 runs (144 atoms): 172 to 988 s each on 16 vCPUs (AMD EPYC, Intel Xeon).", "RPBE single point in our DFT code, with a search for lower electronic states, 5 runs (144 atoms): 161 to 369 s each on 16 vCPUs (AMD EPYC, AMD EPYC 9755, Intel Xeon).", "HSE06-D3(BJ) single point in our DFT code, with a search for lower electronic states, 5 runs (144 atoms): 26 to 45 s each on one H100.", "ωB97M-V single point in our DFT code, with a search for lower electronic states (144 atoms): 63 s on one H100."]}